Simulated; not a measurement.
{"formula": "CuFe2Cl8", "space_group": "C2/m", "property": "refractive index and optical absorption", "method": {"name": "r²SCAN+U+rVV10 by independent particles, moved to HSE06's gap, without excitons, local fields, phonons or spin–orbit coupling", "program": "dft", "known_error": "We have no test on magnets, and in our tests on 54 other crystals with direct gaps over 1.2 eV, it missed the refractive index measured below the gap by 3% on average."}, "notes": ["HSE06 can hold up moments and open a false gap in a compound that is really a metal, as many with one d electron or a mixed valence are.", "The onsets share the error of HSE06's gap. In our tests on 44 magnetic insulators of 3d metals, HSE06 missed the measured gap, mostly an edge of absorption, by 0.7 eV on average, and was usually too wide.", "The remaining notes are on the crystal's structure and ground state.", "r²SCAN binds monovalent Cu in halides too weakly against divalent Cu and the metal, by 0.3 to 0.5 eV for each Cu atom in our tests against measurement. So it makes the real CuCl, CuBr and CuI unstable, and halides with less Cu too stable.", "r²SCAN+U+rVV10 can choose the wrong magnetic order, or give one to a crystal that really has none."], "caution": "Some of these results are doubtful; see the notes after them.", "values": {"refractive_index_at_long_wavelengths": 1.9, "electronic_permittivity": 3.6, "refractive_index_at_589_nm": 1.98, "refractive_index_at_589_nm_by_polarisation": {"along b": 1.86, "at 23° from c": 1.98, "at 30° from a": 2.1}, "birefringence_at_long_wavelengths": 0.187, "birefringence_at_589_nm": 0.244, "abbe_number": null, "onset_of_direct_absorption_at_1_per_μm_eV": 2.77, "onset_above_band_gap_eV": 0.38, "onset_of_direct_absorption_at_10_per_μm_eV": 3.23, "direct_absorption_at_589_nm_per_μm": 0, "efficiency_of_an_ideal_solar_cell_0.5_μm_thick_by_direct_absorption_percent": 4.4}, "structure": {"cell": {"a": 12.431, "b": 7.392, "c": 5.943, "beta": 96.36}, "sites": [["Cu", "2a", 0, 0, 0], ["Fe", "4i", 0.1709, 0, 0.624], ["Cl", "4i", 0.1568, 0, 0.2404], ["Cl", "4i", 0.3422, 0, 0.7216], ["Cl", "8j", 0.0862, 0.2316, 0.7647]], "relaxed_in": "r²SCAN+U+rVV10 (U = 2.5 eV on Fe)", "starting_structure": "a calculated one from the Alexandria database"}, "ground_state": {"method": "r²SCAN+U+rVV10", "program": "dft", "energy_above_hull_meV_per_atom": 88, "magnetic_order": "antiferromagnetic"}, "notes_on_the_results": {"notes": ["Every transition is moved up by 1.86 eV, which makes the least direct gap 2.44 eV, as in HSE06. The band gap in HSE06 is 2.39 eV, and without phonons nothing is absorbed between the two.", "The transition across r²SCAN+U+rVV10's least direct gap is forbidden or nearly so: its Kane energy 2|p|²/m is under 0.01 eV. No transition at that point up to 3.0 eV higher has a mean Kane energy of 1 eV.", "Direct absorption that is under 1 per μm, but can still matter in a thick piece, begins at the least direct gap of 2.44 eV.", "Some polarisation reaches 1 per μm at 2.75 eV, but from 2.91 to 3.09 eV none does, and only at 3.24 eV do they all. The first polarisation lies along b and the last at 41° from c, 90° apart. In between, the strongest absorption falls back to 0.00 per μm, at 3.00 eV.", "Up to 9 eV, the mean ε₂, smoothed by 0.1 eV, has 5 peaks, of which the lowest in energy and the most prominent are 1.4 at 3.3 eV, 3.9 at 4.9 eV, 1.9 at 6.0 eV and 1.6 at 6.8 eV.", "The mean index rises by 0.0886 from 656 to 486 nm, for an Abbe number of 11.1, which doesn't count, since the crystal absorbs at or near those wavelengths.", "Sunlight (AM1.5G) offers 7.7 mA/cm² above the band gap of 2.39 eV, of which a film 500 nm thick on a mirror, with no reflection at its front, absorbs 2.3 by direct transitions. With only the radiative loss of a perfect absorber with that gap, a film's efficiency would be 4.4%. That is as uncertain as the absorption near the edge.", "The shift exceeds the gap that it corrects, so the strength of the absorption near the edge is uncertain. Where that absorption is strong, the index is uncertain too, even at long wavelengths. In a magnet one shift for all transitions is crude, and those within an ion's own shell, which colour many such crystals, are missing. Local fields would lower the index and the absorption most for light polarised perpendicular to its chains.", "A weaker band lies below the main absorption, and the onset at 1 per μm may be either's.", "The remaining notes are on the crystal's structure and ground state.", "The crystal's relaxation moved far from the starting structure.", "Started from a learned potential's guess instead, DFT relaxes the crystal into another form, with space group C2/m and 25.37 Å³ per atom, which is 19 meV per atom lower.", "Another structure of this formula, one from Alexandria in space group C2/m too but with its atoms arranged differently, lies 19 meV per atom below the crystal.", "The crystal has moments on Cu, which has no U, and in our tests on such compounds the gap in r²SCAN+U+rVV10 was typically a third of HSE06's."]}, "run_times": {"this_property": ["HSE06 single point with band energies (22 atoms, 18 k-points, bands at 6 k-points, spin-polarised): 53 s on 16 vCPUs (AMD EPYC).", "r²SCAN+U+rVV10 single point with independent-particle optics (22 atoms, 72 k-points, 36-point k-mesh for the optics, 226 bands, k·p interpolation between the k-points, spin-polarised): 86 s on 16 vCPUs (AMD EPYC).", "r²SCAN+U+rVV10 single point with independent-particle optics (22 atoms, 72 k-points, 1 k-point for the optics, 53 empty bands, spin-polarised): 81 s on 16 vCPUs (AMD EPYC).", "Together these used 59 vCPU-minutes."]}}